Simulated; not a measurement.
{"formula": "Mg3Ta6O11", "space_group": "P-3m1", "property": "electronic permittivity and Born charges", "method": {"name": "HSE06 perturbation theory, with the ions held, on the structure from r²SCAN", "program": "dft", "known_error": "In our tests of HSE06 on 19 crystals without moments, the electronic permittivity was typically 2% from the measured one, and at worst 35% too low."}, "notes": ["The indices and the reflectance, at normal incidence, hold well below the gap and above the vibrations, and the polarisability is by Clausius and Mossotti's relation. A single permittivity is a mean over directions, and the single index and the reflectance follow from the mean electronic permittivity. The principal indices are listed lowest first, and the birefringence is their spread.", "Tensors have x along a and y in the plane of a and b, and a Born tensor is that of the atom at its site's listed position, with a row for each direction of the field. An element's sites are numbered in the structure's order.", "The structure's stability wasn't tested in HSE06.", "The values leave out spin–orbit coupling.", "The remaining notes are on the crystal's structure and ground state.", "With spin–orbit coupling a gap in r²SCAN is usually too narrow, so it needn't be nearer the real one than the gap without."], "caution": "Some of these results are doubtful; see the notes after them.", "values": {"electronic_permittivity": 5.79, "refractive_index": 2.41, "principal_refractive_indices": [2.145, 2.525, 2.525], "birefringence": 0.38, "reflectance_below_the_gap": 0.17, "electronic_polarisability_Å3_per_formula_unit": 34.7, "electronic_permittivity_tensor": [[6.38, 0, 0], [0, 6.38, 0], [0, 0, 4.6]], "born_charges_e": [{"site": "Mg1", "mean": 2.07, "tensor": [[1.18, 0, 0], [0, 1.18, 0], [0, 0, 3.86]]}, {"site": "Mg2", "mean": 2.61, "tensor": [[2.31, 0, 0], [0, 2.31, 0], [0, 0, 3.21]]}, {"site": "Ta", "mean": 2.87, "tensor": [[3.6, -0.59, 0.02], [-0.59, 2.92, -0.01], [-0.04, 0.02, 2.1]]}, {"site": "O1", "mean": -2.73, "tensor": [[-2.91, 0, 0], [0, -2.91, 0], [0, 0, -2.38]]}, {"site": "O2", "mean": -2.42, "tensor": [[-5.28, 0, 0], [0, -1.14, 0.4], [0, 0.3, -0.84]]}, {"site": "O3", "mean": -1.97, "tensor": [[-1.79, 0.24, 0.62], [0.24, -1.51, -0.36], [0.54, -0.31, -2.6]]}]}, "structure": {"cell": {"a": 6.043, "c": 7.466}, "sites": [["Mg", "1a", 0, 0, 0], ["Mg", "2d", "1/3", "2/3", 0.0744], ["Ta", "6i", 0.1532, 0.8468, 0.6519], ["O", "2d", "1/3", "2/3", 0.8091], ["O", "3f", 0.5, 0, 0.5], ["O", "6i", 0.1563, 0.8437, 0.1725]], "relaxed_in": "r²SCAN", "starting_structure": "a guess, made by putting other elements into another crystal's structure, and relaxing or resizing it with learned potentials"}, "ground_state": {"method": "r²SCAN", "program": "dft", "energy_above_hull_meV_per_atom": 6, "magnetic_order": "none"}, "notes_on_the_results": {"notes": ["Where the gap without exact exchange is narrow or closed, as it is here, HSE06's electronic permittivity can be far off.", "The remaining notes are on the crystal's structure and ground state.", "At its size, the gap in r²SCAN is typically 20 to 40% too narrow, by our tests, and can be under half the real one."]}, "run_times": {"this_property": ["HSE06 single point (20 atoms, 36 k-points): 32 s on 16 vCPUs (AMD EPYC).", "HSE06 DFPT permittivity and Born charges with their ground state (20 atoms, 36 k-points, 48-point k-mesh for the field's response in a reduced basis, 2×2×2 k-mesh for the exact exchange in that response): 42 min on 32 vCPUs (AMD EPYC).", "Together these used 22 vCPU-hours."]}}